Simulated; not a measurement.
{"formula": "Ba5Rh2Zn5", "space_group": "C2/m", "property": "plasma frequency and Fermi velocity", "method": {"name": "r²SCAN", "program": "The DFT code and BoltzTraP2 26.3.1", "known_error": "In our tests on 28 metals, its plasma frequencies missed the measured ones by 13% in the median and were mostly too high, most of all in the magnets Fe and FeSn, at 1.7 and 2.6 times the measured."}, "notes": ["BoltzTraP2 interpolated the bands from 1224 irreducible k-points. The sums over the Fermi surface are at 300 K, without spin–orbit coupling. The plasma frequency is Drude's, unscreened. All electrons are taken to have one mean free path λ, which isn't calculated. Correlations that make electrons heavier are left out."], "values": {"plasma_frequency_eV": 2.69, "rms_fermi_velocity_1e5_m_per_s": 3.91, "resistivity_times_mean_free_path_1e-16_ohm_m2": 28.9, "lowest_plasma_frequency_eV": 1.93, "highest_plasma_frequency_eV": 3.23, "resistivity_times_mean_free_path_along_best_axis_1e-16_ohm_m2": 21.8, "resistivity_times_mean_free_path_along_worst_axis_1e-16_ohm_m2": 47.2}, "structure": {"cell": {"a": 17.237, "b": 4.388, "c": 12.61, "beta": 128.92}, "sites": [["Ba", "2a", 0, 0, 0], ["Ba", "4i", 0.308, 0, 0.4235], ["Ba", "4i", 0.3886, 0, 0.1924], ["Rh", "4i", 0.3873, 0, 0.7412], ["Zn", "2c", 0, 0, 0.5], ["Zn", "4i", 0.0751, 0, 0.3134], ["Zn", "4i", 0.2983, 0, 0.8386]], "relaxed_in": "r²SCAN", "starting_structure": "a calculated one from the Alexandria database"}, "ground_state": {"method": "r²SCAN", "program": "dft", "energy_above_hull_meV_per_atom": 60, "magnetic_order": "none"}, "notes_on_the_results": {"notes": ["The plasma frequency is 3.23 eV at 10° from the normal to the bc plane, 2.73 along b and 1.93 at 10° from c, with a root mean square of 2.69. On their own k-mesh, these sums have 0.56 states per eV and atom at the Fermi level.", "The resistivity times λ is 21.8 × 10⁻¹⁶ Ω m² at 8° from the normal to the bc plane, 27.3 along b and 47.2 at 8° from c, with a harmonic mean of 28.9."]}, "run_times": {"this_property": ["r²SCAN single point with band energies, 7 runs (12 atoms, 135 k-points): from 19 s (bands at 69 k-points) to 86 s (bands at 1,224 k-points) on 16 vCPUs, summing to 5.0 min.", "BoltzTraP2, band interpolation and Boltzmann transport, 4 runs (12 atoms, 8 bands): from 3 s (182 irreducible k-points) to 7 s (1,224 irreducible k-points) on 4 vCPUs (AMD EPYC), summing to 17 s.", "Together these used 81 vCPU-minutes."]}}